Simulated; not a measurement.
{"material": "amorphous SiO₂/largely crystalline HfO₂ with an oxide layer of 75% Sn and 25% Ga", "family": "dipole layers between amorphous silica and largely crystalline hafnia", "design": {"dopant": "Sn", "codopant": "Ga", "share": 25}, "added_cations_1e14_per_cm2": {"Ga": 1.81, "Sn": 5.44}, "method": "Learned potentials made this structure. NEP89 quenched the two films, and PET-MAD relaxed them, and then, with every mass set to 25 u, melted the middle of the stack at 5000 K, held it at 3200 K for 4.5 ps, cooled it to 1400 K in 9 ps and then to 100 K, and relaxed it. r²SCAN at 500 eV (PAW, Γ point, dipole correction) then relaxed it for up to 12 steps, towards 0.12 eV/Å. Atoms tagged 0 stayed where the potentials put them, and those tagged 2 moved as one body. The undoped stacks' and crystalline oxides' values were calculated beforehand in the DFT code, with the same PAW files. A threshold shift is the vacuum step of a blank, which is the same stack with a layer of HfO₂, less this stack's.", "check_against_measurements": "This method missed its check: for six elements, differences between mean shifts were 0.32 V off, where 0.25 was allowed and predicting no change gives 0.44. That supports a large change's direction, and not its size. The other quantities are unchecked. No measured shift was compared for Ga. No measured shift was compared for Sn.", "limits": "There is no silicon channel, gate metal or fixed charge, and the layer was put at the interface by hand. The potentials have no explicit long-range electrostatics. PET-MAD's energies favour large dipoles more than r²SCAN's do, so it probably exaggerates differences between layers. The slab's free faces can set its gap. The melt's height is fixed by an assumed volume for each oxide, which the added thickness mostly repeats.", "note": "This is one small glass. Its step scatters from glass to glass by 0.6 to 1.2 V, depending on the layer, so only the mean of many is a prediction. A state's shares are as the DFT code divides it among the atoms, and another division would give other shares.", "zero_of_the_shifts": "The blank only adds HfO₂ to HfO₂, which should shift nothing, yet its vacuum step lies 0.26 ± 0.05 V from that of the stack with no layer, for an unknown cause. So the zero of these shifts is unsure by about that much, and those from the blank were mostly more negative than the measured ones.", "threshold_shift_of_all_cells_V": {"mean": 0.114, "standard_error": 0.069, "cells": 120, "mean_from_the_stack_with_no_layer": 0.375}, "r2SCAN": {"vacuum_step_hafnia_less_silica_eV": -1.132, "slab_gap_eV": 3.33, "highest_filled_state_shares": {"O": 0.96, "Si": 0.0, "Hf": 0.02, "Sn": 0.02, "Ga": 0.0}, "lowest_empty_state_shares": {"O": 0.59, "Si": 0.03, "Hf": 0.06, "Sn": 0.29, "Ga": 0.03}, "threshold_shift_V": -0.495, "largest_force_left_eV_per_angstrom": 0.076, "dopants": {"Ga": {"effective_coordination_number": 3.93, "oxygen_bond_angstrom": 1.843, "share_of_its_oxygens_on_Si": 0.25, "share_of_its_oxygens_on_Hf": 0.62}, "Sn": {"effective_coordination_number": 4.69, "oxygen_bond_angstrom": 2.001, "share_of_its_oxygens_on_Si": 0.42, "share_of_its_oxygens_on_Hf": 0.54}}, "Si_O_Si_bridges": 40, "oxygens_on_one_Si": 16, "O_O_bonds": 0}, "structure_from_the_learned_potentials": {"cell_angstrom": [10.5, 10.5, 29.0], "elements": "O O O Si O Si Si Si O O O O O O Si O Si Si O O O O O O Si O Si O O Si Si Si O Si O O O Si Si O O O O O O O O Si O O O Si O Si O O O O O O Si O Si O Si O Si O Si O Si O O O O O O O Hf O O O O O O Hf Hf Hf O Hf O Hf O O Hf O O O O O O O O O O Hf O O Hf O O O O Hf O Hf Hf O O O O Hf O Hf O O Hf O O O Hf Hf O O Hf Hf Hf Hf O Hf Hf O O Hf O O O O Sn O O O Ga O Sn O Sn O O O O O Sn O Sn Ga Sn", "tags": "10100011111111100111100011000101010111110011101110101110000000100111000011211211212212221111122212121121122211221111222221211221111121222221222111111111111111111111111", "positions_angstrom": [[7.154, 6.286, 10.454], [4.009, 0.845, 5.662], [3.265, 2.191, 12.792], [4.506, 9.771, 5.777], [3.148, 3.468, 6.129], [2.521, 4.906, 6.726], [3.186, 5.048, 9.718], [9.384, 2.952, 9.17], [9.954, 10.19, 11.366], [0.947, 8.001, 9.943], [7.941, 3.865, 16.244], [2.359, 0.666, 16.648], [1.723, 5.468, 10.256], [8.191, 8.215, 12.052], [8.768, 1.06, 14.41], [4.399, 2.02, 8.022], [7.486, 9.611, 5.968], [4.94, 2.991, 9.26], [2.618, 10.332, 13.568], [0.298, 2.453, 12.277], [7.389, 0.24, 11.413], [7.993, 0.663, 5.827], [10.472, 0.589, 6.211], [8.596, 8.468, 5.554], [5.915, 0.47, 10.81], [5.822, 4.429, 9.02], [9.773, 7.464, 6.11], [3.448, 8.718, 5.066], [9.188, 4.302, 8.239], [3.675, 3.253, 13.935], [3.411, 1.947, 6.724], [8.43, 7.236, 10.782], [0.634, 7.739, 5.22], [0.727, 7.156, 15.991], [2.069, 1.305, 7.383], [4.831, 0.211, 11.985], [1.438, 7.046, 12.365], [8.533, 9.815, 12.079], [0.855, 6.685, 10.9], [8.781, 3.145, 10.715], [2.666, 6.396, 6.018], [0.243, 10.16, 8.607], [8.797, 8.365, 9.647], [3.587, 3.508, 10.034], [9.711, 6.92, 15.477], [9.349, 5.873, 6.037], [5.796, 1.979, 10.193], [3.316, 0.647, 12.357], [2.45, 0.462, 10.982], [8.902, 1.745, 8.105], [5.722, 9.858, 9.664], [9.834, 4.478, 6.751], [4.333, 6.02, 10.375], [9.343, 3.168, 12.319], [0.425, 2.492, 9.42], [1.863, 9.152, 6.906], [10.144, 7.732, 7.687], [6.03, 9.548, 5.195], [9.42, 3.087, 5.945], [0.948, 4.583, 6.9], [9.185, 1.55, 6.505], [3.348, 5.159, 8.083], [5.785, 6.028, 9.593], [7.209, 9.273, 7.531], [2.166, 7.961, 5.791], [9.396, 4.596, 13.091], [10.271, 8.617, 9.014], [9.77, 6.315, 10.949], [1.078, 0.036, 7.267], [4.611, 9.432, 7.375], [5.838, 8.989, 8.329], [5.655, 7.423, 8.718], [1.785, 6.09, 15.264], [3.082, 4.556, 20.143], [1.644, 4.341, 23.882], [8.516, 0.717, 20.205], [8.446, 9.717, 17.934], [4.083, 0.832, 23.932], [9.797, 0.818, 18.706], [0.892, 0.865, 20.193], [1.679, 2.594, 21.925], [0.307, 2.603, 18.347], [1.643, 0.841, 23.878], [6.896, 7.835, 23.883], [3.448, 9.925, 18.899], [5.521, 4.335, 22.409], [0.272, 4.337, 22.406], [8.189, 6.084, 23.506], [3.426, 2.381, 18.726], [7.025, 2.484, 19.796], [8.22, 7.86, 19.95], [1.708, 5.962, 19.58], [4.421, 7.316, 14.058], [4.086, 4.334, 23.933], [5.52, 0.833, 22.41], [9.334, 0.837, 23.934], [4.103, 7.541, 16.876], [1.681, 9.585, 21.924], [8.255, 4.164, 19.745], [9.336, 4.336, 23.932], [5.716, 8.029, 20.351], [0.401, 7.714, 20.157], [9.652, 2.588, 22.116], [8.619, 10.13, 13.665], [0.476, 4.45, 20.2], [8.187, 9.584, 23.508], [9.657, 9.589, 22.119], [4.404, 2.584, 22.119], [7.12, 9.657, 19.889], [5.783, 4.235, 20.298], [6.931, 6.086, 21.923], [9.655, 6.086, 22.113], [0.394, 9.588, 18.377], [4.468, 4.359, 18.548], [5.946, 3.017, 18.143], [9.219, 3.934, 17.889], [8.186, 2.586, 23.509], [4.406, 9.583, 22.116], [6.932, 9.58, 21.925], [6.895, 4.338, 23.879], [1.645, 7.834, 23.876], [1.451, 0.021, 15.146], [1.682, 6.082, 21.92], [9.57, 7.903, 18.478], [4.937, 4.714, 16.485], [4.406, 6.083, 22.116], [0.27, 0.839, 22.409], [5.956, 9.433, 18.254], [5.886, 0.823, 20.283], [5.288, 1.01, 16.645], [1.772, 9.391, 19.817], [1.783, 2.868, 19.782], [9.337, 7.834, 23.929], [8.698, 6.049, 18.205], [0.273, 7.835, 22.404], [5.524, 7.833, 22.409], [2.937, 6.083, 23.505], [2.936, 2.585, 23.508], [4.086, 7.833, 23.933], [7.224, 5.957, 19.802], [2.937, 9.582, 23.507], [6.929, 2.584, 21.926], [6.893, 0.834, 23.879], [5.498, 6.742, 15.6], [8.441, 2.24, 13.34], [2.357, 4.77, 17.887], [10.217, 1.038, 15.132], [2.913, 7.59, 19.754], [0.665, 1.16, 10.836], [6.674, 8.358, 15.728], [10.387, 4.37, 16.209], [7.568, 1.144, 15.536], [3.787, 0.855, 17.733], [5.199, 2.868, 14.358], [2.834, 6.418, 13.542], [2.609, 3.191, 15.17], [6.095, 2.992, 16.095], [1.148, 8.634, 15.56], [5.624, 6.141, 18.619], [8.317, 2.112, 18.128], [0.761, 6.926, 17.636], [3.547, 4.675, 13.164], [6.771, 10.084, 16.545], [6.994, 5.802, 14.684], [8.824, 5.211, 14.903], [1.738, 4.373, 16.193], [4.56, 8.037, 18.681]]}, "structure_after_r2SCAN": {"cell_angstrom": [10.5, 10.5, 29.0], "elements": "O O O Si O Si Si Si O O O O O O Si O Si Si O O O O O O Si O Si O O Si Si Si O Si O O O Si Si O O O O O O O O Si O O O Si O Si O O O O O O Si O Si O Si O Si O Si O Si O O O O O O O Hf O O O O O O Hf Hf Hf O Hf O Hf O O Hf O O O O O O O O O O Hf O O Hf O O O O Hf O Hf Hf O O O O Hf O Hf O O Hf O O O Hf Hf O O Hf Hf Hf Hf O Hf Hf O O Hf O O O O Sn O O O Ga O Sn O Sn O O O O O Sn O Sn Ga Sn", "tags": "10100011111111100111100011000101010111110011101110101110000000100111000011211211212212221111122212121121122211221111222221211221111121222221222111111111111111111111111", "positions_angstrom": [[7.136, 6.301, 10.46], [4.009, 0.845, 5.662], [3.24, 2.186, 12.626], [4.506, 9.771, 5.777], [3.148, 3.468, 6.129], [2.521, 4.906, 6.726], [3.184, 5.044, 9.716], [9.403, 2.949, 9.143], [9.982, 10.161, 11.312], [0.947, 7.999, 9.9], [7.909, 3.937, 16.044], [2.34, 0.724, 16.428], [1.712, 5.46, 10.227], [8.215, 8.218, 12.042], [8.77, 1.125, 14.331], [4.399, 2.02, 8.022], [7.486, 9.611, 5.968], [4.946, 2.993, 9.254], [2.564, 10.327, 13.399], [0.312, 2.386, 12.212], [7.419, 0.248, 11.39], [7.993, 0.663, 5.827], [10.472, 0.589, 6.211], [8.596, 8.468, 5.554], [5.945, 0.477, 10.79], [5.818, 4.438, 9.012], [9.773, 7.464, 6.11], [3.448, 8.718, 5.066], [9.188, 4.302, 8.239], [3.652, 3.28, 13.733], [3.411, 1.947, 6.724], [8.42, 7.245, 10.761], [0.634, 7.739, 5.22], [0.719, 7.192, 15.79], [2.069, 1.305, 7.383], [4.843, 0.202, 11.943], [1.392, 7.073, 12.305], [8.565, 9.817, 12.045], [0.834, 6.683, 10.845], [8.794, 3.134, 10.667], [2.666, 6.396, 6.018], [0.243, 10.16, 8.607], [8.773, 8.38, 9.626], [3.592, 3.506, 10.022], [9.708, 6.979, 15.259], [9.349, 5.873, 6.037], [5.814, 1.985, 10.179], [3.31, 0.637, 12.222], [2.485, 0.445, 10.82], [8.902, 1.745, 8.105], [5.744, 9.862, 9.656], [9.834, 4.478, 6.751], [4.325, 6.023, 10.371], [9.388, 3.167, 12.24], [0.45, 2.504, 9.374], [1.863, 9.152, 6.906], [10.144, 7.732, 7.687], [6.03, 9.548, 5.195], [9.42, 3.087, 5.945], [0.948, 4.583, 6.9], [9.185, 1.55, 6.505], [3.348, 5.159, 8.083], [5.776, 6.032, 9.594], [7.209, 9.273, 7.531], [2.166, 7.961, 5.791], [9.488, 4.608, 12.969], [10.254, 8.623, 9.009], [9.752, 6.311, 10.874], [1.078, 0.036, 7.267], [4.611, 9.432, 7.375], [5.838, 8.989, 8.329], [5.655, 7.423, 8.718], [1.79, 6.13, 15.086], [3.024, 4.629, 19.898], [1.584, 4.424, 23.613], [8.483, 0.777, 19.94], [8.379, 9.807, 17.67], [4.023, 0.915, 23.663], [9.755, 0.896, 18.43], [0.838, 0.938, 19.918], [1.619, 2.677, 21.656], [0.278, 2.673, 18.084], [1.583, 0.924, 23.61], [6.836, 7.918, 23.614], [3.394, 9.995, 18.663], [5.461, 4.418, 22.14], [0.212, 4.421, 22.138], [8.129, 6.167, 23.238], [3.392, 2.449, 18.488], [6.976, 2.576, 19.543], [8.174, 7.957, 19.685], [1.65, 6.042, 19.328], [4.46, 7.337, 13.814], [4.026, 4.417, 23.664], [5.46, 0.916, 22.141], [9.274, 0.92, 23.666], [4.072, 7.633, 16.596], [1.621, 9.669, 21.656], [8.187, 4.27, 19.518], [9.276, 4.419, 23.663], [5.674, 8.08, 20.074], [0.346, 7.797, 19.899], [9.592, 2.672, 21.848], [8.676, 10.17, 13.621], [0.404, 4.531, 19.911], [8.127, 9.667, 23.239], [9.597, 9.672, 21.85], [4.344, 2.667, 21.85], [7.069, 9.752, 19.63], [5.716, 4.329, 20.026], [6.871, 6.169, 21.654], [9.595, 6.169, 21.844], [0.34, 9.653, 18.105], [4.416, 4.428, 18.292], [5.884, 3.07, 17.888], [9.198, 4.021, 17.698], [8.126, 2.669, 23.24], [4.346, 9.666, 21.848], [6.872, 9.663, 21.657], [6.835, 4.421, 23.61], [1.585, 7.918, 23.607], [1.402, 0.056, 14.974], [1.622, 6.166, 21.651], [9.51, 7.981, 18.215], [4.91, 4.772, 16.221], [4.346, 6.167, 21.847], [0.21, 0.922, 22.14], [5.885, 9.519, 18.01], [5.835, 0.911, 20.01], [5.229, 1.057, 16.379], [1.707, 9.468, 19.553], [1.739, 2.952, 19.516], [9.277, 7.917, 23.66], [8.628, 6.137, 17.949], [0.212, 7.918, 22.135], [5.464, 7.916, 22.14], [2.876, 6.166, 23.236], [2.876, 2.668, 23.239], [4.026, 7.916, 23.664], [7.157, 6.067, 19.536], [2.877, 9.665, 23.238], [6.869, 2.667, 21.657], [6.832, 0.918, 23.61], [5.504, 6.781, 15.39], [8.447, 2.291, 13.257], [2.319, 4.816, 17.653], [10.186, 1.127, 15.102], [2.857, 7.665, 19.48], [0.687, 1.123, 10.745], [6.687, 8.396, 15.517], [10.358, 4.432, 16.0], [7.519, 1.22, 15.386], [3.77, 0.921, 17.513], [5.199, 2.941, 14.116], [2.851, 6.446, 13.383], [2.612, 3.214, 14.987], [6.076, 3.043, 15.86], [1.139, 8.676, 15.389], [5.583, 6.224, 18.31], [8.277, 2.221, 17.917], [0.719, 6.96, 17.431], [3.456, 4.682, 12.937], [6.707, 10.131, 16.307], [7.008, 5.865, 14.446], [8.821, 5.265, 14.724], [1.702, 4.397, 15.97], [4.496, 8.111, 18.412]]}, "run_times": ["melt and quench of 2 cells with the learned potential PET-MAD, 64 runs (167 atoms): 2,105 to 6,058 s each on 4 vCPUs (AMD EPYC, Intel Xeon).", "r²SCAN relaxation, 128 runs (167 atoms): 113 to 1,350 s each on 16 vCPUs (AMD EPYC, Intel Xeon).", "HSE06 single point, 4 runs (167 atoms): 551 to 1,048 s each on 16 vCPUs (Intel Xeon)."]}